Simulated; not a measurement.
{"formula": "Zr3Ti2Sb3", "space_group": "P6_3/mcm", "property": "relaxed structure and formation energy", "method": {"name": "r²SCAN", "program": "dft", "known_error": "On compounds other than oxides and halides in our tests, it missed measured formation enthalpies by 0.06 eV per atom and volumes by 1.6% on average. Its competing phases and elements may have used any of our builds. Put on one zero, their energies agreed within 0.13 meV per atom in nine of ten, but about one magnetic run in fifty ended in another state."}, "notes": ["A learned potential took the relaxation's first steps, and DFT finished it. No distortion of lower symmetry was looked for, except any that an order of spins or orbitals brings, so the crystal may be unstable against one.", "The values with spin–orbit coupling rest on a further run, with no atom moved and the spins started along c. All the others leave it out.", "The hull is built from a list of measured and predicted phases of these elements, in the same method. Most of those were relaxed by a learned potential and then loosely by DFT, which in a few left the potential's cell as it was.", "In our tests the cohesive energies of 22 transition metals missed by 0.4 eV per atom on average, and a compound carries its elements' errors in proportion.", "The states at the Fermi level are averaged over about 0.1 eV.", "The formation energy is relative to ω-Zr (lower in r²SCAN than its usual form), ω-Ti (lower in r²SCAN than its usual form) and rhombohedral Sb.", "Our list of phases has no other structure of this formula, so none was compared."], "caution": "Some of these results are doubtful; see the notes after them.", "values": {"formation_energy_eV_per_atom": -0.716, "energy_above_hull_meV_per_atom": 35, "cohesive_energy_eV_per_atom": 4.97, "band_gap_eV": 0.0, "states_at_fermi_level_per_eV_per_atom": 0.94, "unenhanced_sommerfeld_coefficient_mJ_per_K2_per_mol_of_atoms": 2.22, "density_g_per_cm3": 7.33, "volume_Å3_per_atom": 20.8, "magnetic_order": "antiferromagnetic", "kind_of_order_is_decided_in_this_method": false, "net_moment_μB_per_formula_unit": 0.0, "formation_energy_with_spin_orbit_eV_per_atom": -0.715, "band_gap_with_spin_orbit_eV": 0.0, "states_at_fermi_level_with_spin_orbit_per_eV_per_atom": 0.92, "dimensions_of_bonding": 3, "is_polar": false, "nearest_neighbours_Å": {"Ti–Ti": 2.79, "Zr–Sb": 2.87}, "neighbours": {"Zr": "5 Sb (2 at 2.87, 1 at 2.97 and 2 at 3.06 Å), 6 Zr (4 at 3.46 and 2 at 3.54 Å) and 4 Ti at 3.48 Å", "Ti": "2 Ti at 2.79 Å, 6 Sb at 2.90 Å and 6 Zr at 3.48 Å", "Sb": "5 Zr (2 at 2.87, 1 at 2.97 and 2 at 3.06 Å), 4 Ti at 2.90 Å and 2 Sb at 3.28 Å"}, "lowest_mixture_of_other_formulas": [{"formula": "ZrTiSb", "space_group": "I4/mmm", "share_of_atoms": 0.75, "formation_energy_eV_per_atom": -0.729, "structure_is_by_analogy": true}, {"formula": "ZrSb", "space_group": "Cmcm", "share_of_atoms": 0.25, "formation_energy_eV_per_atom": -0.814, "structure_is_from": "the Materials Project"}], "energy_above_that_mixture_meV_per_atom": 35}, "structure": {"cell": {"a": 8.295, "c": 5.587}, "sites": [["Zr", "6g", 0.2464, 0, 0.25], ["Ti", "4d", "1/3", "2/3", 0], ["Sb", "6g", 0.6041, 0, 0.25]], "relaxed_in": "r²SCAN", "before_relaxation": {"source": "a calculated one from the Alexandria database", "space_group": "P6_3/mcm", "cell": {"a": 8.308, "c": 5.598}, "sites": [["Zr", "6g", 0.2442, 0, 0.25], ["Ti", "4d", "1/3", "2/3", 0], ["Sb", "6g", 0.6025, 0, 0.25]]}}, "notes_on_the_results": {"notes": ["The relaxed crystal is itself among the listed phases, one from Alexandria.", "The magnetic order is undecided, since the lowest states are too close to rank with confidence. DFT often gives a metal weak moments that the real one lacks, so this one's may not be real."]}, "run_times": {"relaxation_and_ground_state": ["The learned potential PET-MAD, first guess at the structure, which DFT may not use (16 atoms): 15 s on 4 vCPUs (AMD EPYC).", "r²SCAN single point, 3 runs (16 atoms): from 18 s (175 k-points, light settings) to 31 s (36 k-points, spin-polarised) on 4 vCPUs, summing to 73 s.", "r²SCAN single point, 11 runs (spin-polarised): from 11 s to 70 s (both of those: 16 atoms, 175 k-points, light settings) on 16 vCPUs, summing to 5.6 min.", "r²SCAN relaxation, 3 runs (16 atoms): from 20 s (324 k-points, 5 steps) to 45 s (324 k-points, spin-polarised, 4 steps) on 16 vCPUs (AMD EPYC), summing to 99 s.", "r²SCAN single point with band energies (16 atoms, 324 k-points, bands at 95 k-points, spin-polarised): 50 s on 16 vCPUs (AMD EPYC).", "r²SCAN single point with density of states (16 atoms, 96 k-points, 768-point k-mesh for the density of states, spin-polarised): 28 s on 16 vCPUs (AMD EPYC).", "r²SCAN+SOC single point with density of states (16 atoms, 96 k-points, 768-point k-mesh for the density of states): 71 s on 16 vCPUs (AMD EPYC).", "Together these used 2.7 vCPU-hours."]}}